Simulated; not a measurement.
{"formula": "Mg2Rh3In", "space_group": "P4/mmm", "property": "Bader charges", "method": {"name": "r²SCAN, with Bader's analysis of the density", "program": "our DFT code", "known_error": "In our tests on over 100 crystals, our DFT code's and VASP's mean charges of an element differed by 0.01 e in the median, and by about 0.3 e at most, in perchlorates, where our DFT code's match a calculation with all the electrons."}, "notes": ["Sites are numbered by element in the order of the structure's list, and are given only where an element's atoms differ by 0.05 e or more.", "A Bader charge is not an oxidation state: in a salt it's usually smaller, and in an alloy it also counts how the atoms share the space.", "Our own script averages the atoms' charges, and gives any maximum of the density on a bond between two like atoms of a non-metal or metalloid to those atoms.", "Electrons between the atoms, as in an electride, count as an atom's unless the density has a maximum there."], "caution": "The crystal's structure or ground state is in some doubt; see the notes after the results.", "structure": {"cell": {"a": 3.138, "c": 9.338}, "sites": [["Mg", "2g", 0, 0, 0.162], ["Rh", "1c", 0.5, 0.5, 0], ["Rh", "2h", 0.5, 0.5, 0.3288], ["In", "1b", 0, 0, 0.5]], "relaxed_in": "r²SCAN", "starting_structure": "a calculated one from the Alexandria database"}, "values": {"mean_charges_e": {"Mg": 1.59, "Rh": -1.27, "In": 0.64}, "charges_of_unlike_sites_e": {"Rh1": -1.61, "Rh2": -1.11}, "mean_basin_volumes_Å3": {"Mg": 5.2, "Rh": 22.3, "In": 14.7}}, "ground_state": {"method": "r²SCAN", "program": "our DFT code", "energy_above_hull_meV_per_atom": 29, "magnetic_order": "none"}, "notes_on_the_results": {"notes": ["The remaining notes are on the crystal's structure and ground state.", "Another structure of this formula, one from Alexandria in space group Cmmm, lies 20 meV per atom below the crystal."]}, "run_times": {"this_property": ["Our DFT code, r²SCAN single point with Bader charges (6 atoms, 968 k-points): 17 s on 4 vCPUs (Intel Xeon)."]}}